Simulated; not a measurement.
{"formula": "Cs6ZnCl8", "space_group": "R-3", "property": "relaxed structure and formation energy", "method": {"name": "r²SCAN+rVV10", "program": "dft"}, "notes": ["The hull is built from a list of measured and predicted phases of these elements, in the same method. Most of those were relaxed by a learned potential and then loosely by DFT, which in a few left the potential's cell as it was.", "A label such as Cl1 counts that element's sites, in the structure's order.", "The formation energy is relative to bcc Cs, hcp Zn and Cl₂ molecules.", "Our list of phases has no other structure of this formula, so none was compared.", "The gap of a halide in r²SCAN+rVV10 is typically 25 to 35% too narrow, by our tests."], "structure": {"cell": {"a": 9.677, "c": 19.316}, "sites": [["Cs", "18f", 0.0244, 0.4143, 0.9141], ["Zn", "3a", 0, 0, 0], ["Cl", "6c", 0, 0, 0.3514], ["Cl", "18f", 0.01, 0.2191, 0.0738]], "relaxed_in": "r²SCAN+rVV10", "before_relaxation": {"source": "a guess, made by putting other elements into a known structure and scaling its cell", "space_group": "R-3", "cell": {"a": 9.949, "c": 19.749}, "sites": [["Cs", "18f", 0.0217, 0.4029, 0.9182], ["Zn", "3a", 0, 0, 0], ["Cl", "6c", 0, 0, 0.3451], ["Cl", "18f", 0.0113, 0.2303, 0.0784]]}}, "values": {"formation_energy_eV_per_atom": -2.118, "energy_above_hull_meV_per_atom": 86, "cohesive_energy_eV_per_atom": 3.24, "band_gap_eV": 4.95, "gap_is_direct": false, "least_direct_gap_eV": 5.01, "density_g_per_cm3": 3.65, "volume_Å3_per_atom": 34.81, "magnetic_order": "none", "dimensions_of_bonding": 3, "is_polar": false, "nearest_neighbours_Å": {"Zn–Cl": 2.52, "Cs–Cl": 3.36}, "neighbours": {"Cs": "7 Cl at 3.36 to 3.73 Å", "Zn": "6 Cl at 2.52 Å [ZnCl₆ octahedron]", "Cl1": "6 Cs at 3.41 Å", "Cl2": "1 Zn at 2.52 Å and 5 Cs at 3.36 to 3.73 Å"}, "shortest_distances_of_other_pairs_Å": {"Cs–Cs": 3.84}, "lowest_mixture_of_other_formulas": [{"formula": "Cs3ZnCl5", "space_group": "I4/mcm", "share_of_atoms": 0.6, "formation_energy_eV_per_atom": -2.111, "structure_is_from": "the Materials Project"}, {"formula": "CsCl", "space_group": "Pm-3m", "share_of_atoms": 0.4, "formation_energy_eV_per_atom": -2.341, "structure_is_from": "the Materials Project"}], "energy_above_that_mixture_meV_per_atom": 86}, "notes_on_the_results": {"notes": ["DFT reaches this structure both by itself and after a learned potential has taken the relaxation's first steps. No distortion of lower symmetry was looked for, except any that an order of spins or orbitals brings, so the crystal may be unstable against one.", "No moments survive from a start with parallel spins.", "The band gap is indirect, from a point near k = (0.23, −0.2, 1.19) to Γ. The least direct gap lies at Γ. Here k is in the reciprocal axes of the conventional cell."], "on_the_method": {"known_error": "On compounds with a large volume per atom in our tests, it missed measured formation enthalpies by 0.06 eV per atom and volumes by 1.7% on average. Its competing phases and elements may have used any of our builds. Put on one zero, their energies agreed within 0.13 meV per atom in nine of ten, but about one magnetic run in fifty ended in another state."}}, "run_times": {"relaxation_and_ground_state": ["The learned potential PET-MAD, first guess at the structure, which DFT may not use (15 atoms): 12 s on 4 vCPUs (AMD EPYC).", "r²SCAN+rVV10 single point (15 atoms, 3×3×3 k-mesh, spin-polarised): 17 s on 4 vCPUs (Intel Xeon).", "r²SCAN+rVV10 single point, 2 runs (15 atoms): 7 s (3×3×3 k-mesh, spin-polarised) and 8 s (80 k-points) on 16 vCPUs (Intel Xeon).", "r²SCAN+rVV10 relaxation, 2 runs (15 atoms): 7 s (16 k-points, 4 steps) and 10 s (3×3×3 k-mesh, 6 steps) on 16 vCPUs (Intel Xeon).", "r²SCAN+rVV10 single point with band energies, 2 runs (15 atoms, 3×3×3 k-mesh): 11 s (bands at 18 k-points) and 12 s (bands at 43 k-points) on 16 vCPUs (Intel Xeon).", "Together these used 17 vCPU-minutes."]}}